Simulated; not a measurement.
{"formula": "LaEuI4", "space_group": "C2/c", "property": "a calculation that gave no result", "of": {"calculation": "the spins' linear response", "settings": {"transition": "Néel", "functional": "r2SCAN+U"}}, "method": {"name": "the spins' linear response, for the crystal as relaxed in r²SCAN+rVV10", "program": "dft"}, "notes": ["The remaining notes are on the crystal's structure and ground state.", "r²SCAN can make the volume of a compound of divalent Eu 5% too small.", "r²SCAN puts europium's filled 4f states too high, so the real gap may be much wider than r²SCAN's. The ground state leaves out spin–orbit coupling, which may narrow or close its gap.", "r²SCAN+rVV10 can choose the wrong magnetic order, or give one to a crystal that really has none."], "structure": {"cell": {"a": 10.196, "b": 14.754, "c": 7.452, "beta": 125.15}, "sites": [["La", "4e", 0, 0.0003, 0.25], ["Eu", "4e", 0, 0.6348, 0.25], ["I", "8f", 0.1248, 0.1803, 0.0926], ["I", "8f", 0.1912, 0.4377, 0.2597]], "relaxed_in": "r²SCAN+rVV10", "starting_structure": "a measured one from the Crystallography Open Database"}, "ground_state": {"method": "r²SCAN+rVV10", "program": "dft", "energy_above_hull_meV_per_atom": 0, "magnetic_order": "antiferromagnetic"}, "notes_on_the_results": {"notes": ["The calculation in r²SCAN+U (U = 5.4 eV on Eu) gave no ordering temperature. The response couldn't be completed, as happens where a moment dies on the finer mesh or the state is unstable, so there are no values."]}, "run_times": {"this_calculation": ["r²SCAN+U single point (24 atoms, 18 k-points, spin-polarised, light settings): 54 s on 16 vCPUs (AMD EPYC).", "r²SCAN+U single point with exchange couplings, stopped by an error (24 atoms, 120 k-points, spin-polarised): 14 min on 32 vCPUs (AMD EPYC).", "Together these used 7.7 vCPU-hours."]}}